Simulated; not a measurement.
{"formula": "Mn2PdPt", "space_group": "I4/mmm", "property": "magnetic ground state among collinear orders", "method": {"name": "r²SCAN", "program": "dft", "known_error": "On metals of V to Ni other than oxides and halides in our tests, it told rightly whether a magnet has a net moment or is an antiferromagnet in 82 of 96, made strong magnets' net moments 14% too large on average, and gave moments to 13 of 22 that have no magnetic order. Its competing phases and elements may have used any of our builds. Put on one zero, their energies agreed within 0.13 meV per atom in nine of ten, but about one magnetic run in fifty ended in another state."}, "notes": ["The moments are spins alone, and a site's is that within a sphere whose radius is about 0.4 of its atom's shortest bond.", "The values with spin–orbit coupling rest on a further run, with no atom moved and the spins started along c. All the others leave it out.", "Plain r²SCAN's moments in the antiferromagnetic metals that we tested were about right where the measured ones are large, but 1 to 2 μB too high where those are about 2 μB or less. Plain r²SCAN also gives moments, small or large, to many metals that have no magnetic order.", "r²SCAN's large moments on Mn made several metals' volumes over 5% too large in our tests."], "caution": "Some of these results are doubtful; see the notes after them.", "structure": {"cell": {"a": 4.026, "c": 7.25}, "sites": [["Mn", "4d", 0, 0.5, 0.25], ["Pd", "2a", 0, 0, 0], ["Pt", "2b", 0, 0, 0.5]], "relaxed_in": "r²SCAN", "starting_structure": "a calculated one from the Materials Project"}, "values": {"magnetic_order": "antiferromagnetic", "kind_of_order_is_decided_in_this_method": true, "net_moment_μB_per_formula_unit": 0.0, "site_moments_μB": {"Mn": [4.08, -4.08]}, "with_spin_orbit": {"sizes_of_spin_moments_μB": {"Mn": 4.07}}, "without_it_on_the_same_k_points": {"sizes_of_spin_moments_μB": {"Mn": 4.08}}, "list_of_orders": [{"order": "spins opposed in 1/3 of the Mn–Mn pairs at 3.11 Å", "energy_meV_per_magnetic_atom": -26}, {"order": "spins opposed in half of the Mn–Mn pairs at 3.11 Å", "energy_meV_per_magnetic_atom": -15.4}, {"order": "spins opposed in all of the Mn–Mn pairs at 3.11 Å", "energy_meV_per_magnetic_atom": -12.7}, {"order": "parallel spins", "energy_meV_per_magnetic_atom": 0}, {"order": "the ground state's order (spins opposed in 2/3 of the Mn–Mn pairs at 3.11 Å)", "energy_meV_per_magnetic_atom": 30}]}, "ground_state": {"method": "r²SCAN", "program": "dft", "energy_above_hull_meV_per_atom": 0}, "notes_on_the_results": {"notes": ["By their coarse meshes of k-points, the list's energies can be several meV off.", "The crystal's relaxation began in space group Fm-3m with 4 atoms in the primitive cell, and didn't keep that symmetry.", "Spins are opposed in all of the Mn–Mn pairs at 2.85 Å and in none at 3.62 Å. The spins form alternating (100) layers, 2.0 Å apart. In the usual cubic axes of the undistorted crystal, they are (110) layers.", "This is the lowest state found from seven collinear starts. The list's distances and energies, per Mn, are from rougher runs with fewer k-points, on the structure relaxed from parallel spins. With the two compared states relaxed and with the full k-points, this state lies 168 meV per Mn below parallel spins. The order that is lowest in the list was relaxed too, and ended clearly higher. The list leaves out further states, from +25 up.", "This order ends lower than in the list, after a relaxation that strains the crystal by up to 15.3%."]}}